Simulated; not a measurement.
{"formula": "CuBr", "space_group": "F-43m", "property": "relaxed structure and ground state", "method": {"name": "B3LYP", "program": "dft", "in_general": "The crystal is relaxed with density functional theory in a plane-wave PAW code, using B3LYP, a hybrid functional that was fitted to molecules, with a fifth of exact exchange, with spin. DFT starts from a learned potential's guess (PET-MAD or PET-OMat) where that lies near the starting structure, and from the starting structure too where the guess goes far. A few collinear magnetic orders are tried wherever a moment survives, and the relaxation keeps the starting symmetry unless such an order lowers it. All this is at 0 K, for perfectly ordered crystals, without zero-point energy, spin–orbit coupling, a Hubbard U or long-range dispersion forces. Here r²SCAN relaxes each crystal first and searches its magnetic orders. B3LYP then relaxes it again on a coarser k-mesh, and its energy is corrected to the usual mesh by the change that r²SCAN shows between the two. In HSE06, where we tested it, that leaves an error of about 2 meV per atom in an insulator, and up to 20 in a metal. Where both functionals give a crystal no moments and a gap of over 0.15 eV, and r²SCAN shows that the coarser mesh displaces its structure, that is corrected in the same way."}, "structure": {"cell": {"a": 5.844}, "sites": [["Cu", "4a", 0, 0, 0], ["Br", "4c", 0.25, 0.25, 0.25]], "relaxed_in": "B3LYP", "starting_structure": "a measured one from the Crystallography Open Database", "before_relaxation": {"space_group": "F-43m", "cell": {"a": 5.695}, "sites": [["Cu", "4a", 0, 0, 0], ["Br", "4c", 0.25, 0.25, 0.25]]}}, "values": {"volume_Å3_per_atom": 24.95, "density_g_per_cm3": 4.77, "formation_energy_eV_per_atom": -0.564, "band_gap_eV": 2.35, "least_direct_gap_eV": 2.35, "magnetic_order": "none"}, "measured": ["Measured at an unlisted temperature: a = 5.695 Å (Hull and Keen, Physical Review B, 1994; COD 9013929). The relaxed volume is 8.1% larger."], "notes_on_the_results": {"notes": ["Relaxed CuBr: space group F-43m, 2 atoms in the primitive cell, 24.95 Å³ per atom, 4.77 g/cm³", "Neighbours: Cu has 4 Br at 2.53 Å [CuBr₄ tetrahedron]. Br has 4 Cu at 2.53 Å.", "Formation energy: −0.564 eV per atom, from fcc Cu (space group Fm-3m) and solid Br₂ (space group Cmce).", "Magnetism: no moments. No lower state with moments came from a search in r²SCAN, or from a start with high spins in B3LYP.", "r²SCAN had relaxed the crystal to 22.61 Å³ per atom.", "Band gap (B3LYP): 2.35 eV, direct, at Γ. On this structure r²SCAN's gap is 0.74 eV, and direct."]}, "run_times": {"this_calculation": ["r²SCAN single point, 8 runs: from 1 s (2 atoms, 7×7×7 k-mesh, light settings) to 14 s (4 atoms, 256 k-points, spin-polarised, light settings) on 4 vCPUs (Intel Xeon), summing to 37 s.", "r²SCAN relaxation (2 atoms, 432 k-points, 4 steps): 5 s on 4 vCPUs (Intel Xeon).", "B3LYP single point, 5 runs (2 atoms): from 5 s (6×6×6 k-mesh) to 46 s (6×6×6 k-mesh, spin-polarised) on 16 vCPUs (Intel Xeon), summing to 89 s.", "PBEsol+U single point (2 atoms, 4×4×4 k-mesh, spin-polarised): 2 s on 4 vCPUs (Intel Xeon).", "B3LYP relaxation (2 atoms, 6×6×6 k-mesh, 5 steps): 19 s on 16 vCPUs (Intel Xeon).", "r²SCAN single point with band energies, 2 runs (2 atoms, 432 k-points): 4 s (bands at 2 k-points) and 10 s (bands at 96 k-points) on 4 vCPUs (Intel Xeon).", "Together these used 33 vCPU-minutes."]}}